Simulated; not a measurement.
{"formula": "AgCoIrO6", "space_group": "P-31c", "property": "magnetic moments under pressure", "method": {"name": "r²SCAN+U (U = 2.3 eV on Co), from cells of slightly less and more volume with the shape and atoms relaxed, at 0 K", "program": "dft", "known_error": "In our tests of r²SCAN on three strongly magnetic metals, the net moment's fall with pressure was within 12% of the measured one in two of them, but three times too small in YFe₂, and in 29 crystals whose d ln m/d ln V was 1 or more, another meta-GGA found no magnetic order in half, and typically differed by a factor of two in the rest."}, "notes": ["The values leave out spin–orbit coupling.", "The remaining notes are on the crystal's structure and ground state.", "The magnetic orders were compared without spin–orbit coupling, which is strong on Ir, and can change which is lowest.", "r²SCAN+U can choose the wrong magnetic order, or give one to a crystal that really has none."], "caution": "The crystal's structure or ground state is in some doubt; see the notes after the results.", "values": {"log_moment_slope_with_log_volume": 0.16, "hydrostatic_bulk_modulus_GPa": 98.6}, "structure": {"cell": {"a": 4.995, "c": 9.121}, "sites": [["Ag", "2b", 0, 0, 0], ["Co", "2c", "1/3", "2/3", 0.25], ["Ir", "2d", "2/3", "1/3", 0.25], ["O", "12i", 0.0034, 0.3752, 0.1362]], "relaxed_in": "r²SCAN+U (U = 2.3 eV on Co)", "starting_structure": "a calculated one from the Alexandria database"}, "ground_state": {"method": "r²SCAN+U", "program": "dft", "energy_above_hull_meV_per_atom": 89, "magnetic_order": "antiferromagnetic", "kind_of_order_is_decided_in_this_method": false}, "notes_on_the_results": {"notes": ["With 2% less and more volume (steps of 0.02 in ln V), and the shape and atoms relaxed, in the same magnetic order, the pressure changes by +2.15 and −1.79 GPa, which is a bulk modulus of 98.6 GPa. Each 1% of volume changes a by 0.14% and c by 0.72%.", "The integral of the spin density's size, which is 0.18 μB per atom, changes by −0.17% when squeezed and by +0.48% when stretched, so d ln m/d ln V is 0.16.", "The remaining notes are on the crystal's structure and ground state.", "The magnetic order is undecided, since the lowest states are too close to rank with confidence.", "In its magnetic order, a distortion shifts atoms by up to 0.02 Å, which is averaged out in the structure that is given.", "The crystal comes out as a metal with its U, which suits insulators: a U favours moments, and an order of charges or orbitals that would open a gap can be missed."]}, "run_times": {"this_property": ["r²SCAN+U relaxation in a fixed cell, 9 runs (36 atoms, 224 k-points, spin-polarised): from 2.7 min (4 steps) to 15 min (6 steps) on 16 vCPUs, summing to 69 min."]}}